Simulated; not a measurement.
{"formula": "SrTbCuSe3", "space_group": "Cmcm", "property": "band gap", "method": {"name": "HSE06, without phonons or spin–orbit coupling", "program": "our DFT code", "known_error": "In our tests on 80 compounds of Cu or Ag, HSE06 missed the measured gap by 0.35 eV on average, and was usually too narrow."}, "notes": ["Real 4f levels can lie within the gap, and absorb light below it.", "Coordinates of k are in the reciprocal axes of the conventional cell.", "The remaining notes are on the crystal's structure and ground state.", "Tb is calculated as trivalent, with its 4f electrons held in the core, so their moment and levels are left out. Its PAW file is pslibrary's, regenerated with an added f projector that was set by agreement with VASP."], "structure": {"cell": {"a": 4.09, "b": 13.562, "c": 10.643}, "sites": [["Sr", "4c", 0, 0.2487, 0.25], ["Tb", "4a", 0, 0, 0], ["Cu", "4c", 0, 0.5279, 0.25], ["Se", "4c", 0, 0.9219, 0.25], ["Se", "8f", 0, 0.3615, 0.5686]], "relaxed_in": "r²SCAN", "starting_structure": "a calculated one from the Alexandria database"}, "values": {"band_gap_eV": 1.85, "gap_type": "indirect", "valence_top_at": "Γ", "conduction_bottom_at": "zone-boundary point k = (0, 1, 0)", "least_direct_gap_eV": 2.1, "least_direct_gap_at": "zone-boundary point k = (0, 1, 0)"}, "ground_state": {"method": "r²SCAN", "program": "our DFT code", "energy_above_hull_meV_per_atom": 0, "band_gap_eV": 1.33, "magnetic_order_without_4f_moments": "none"}, "run_times": {"this_property": ["Our DFT code, HSE06 single point with band energies (12 atoms, 81 k-points, bands at 5 k-points): 4.8 min on 16 vCPUs (Intel Xeon)."]}}